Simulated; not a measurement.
{"formula": "RbFeIrAs2", "space_group": "I-4m2", "property": "electric field gradients and quadrupole couplings", "method": {"name": "r²SCAN", "program": "dft", "known_error": "These runs use the DFT code's usual PAW data, as the ground state did."}, "notes": ["The gradients are for atoms at rest. Vzz is the tensor's principal value of largest size. A coupling is the size of eQVzz/h, for the isotope's tabulated quadrupole moment Q (Stone, IAEA, INDC(NDS)-0833, 2021).", "Spin–orbit coupling is left out, which can move the gradients at and beside Ir. In our tests it moved some heavy elements' by next to nothing, and Bi's in Bi₂Se₃ by over half.", "The gradients are those of the magnetic state, whose order, uneven filling of the orbitals or slight distortion can give a site a gradient or an asymmetry that the structure's symmetry forbids. Where it makes a site's atoms differ, the largest is given. An NQR line leaves out the hyperfine field of that order, which would split it.", "The remaining notes are on the crystal's structure and ground state.", "r²SCAN puts the magnetic metals Cr, Fe and Co too low in energy beside many of their compounds, so one that has been made can seem unstable, most of all where that element is among its competing phases.", "r²SCAN can give a metal moments that are too large, or that the real one lacks, and can choose the wrong order."], "caution": "Some of these results are doubtful; see the notes after them.", "values": {"sites": {"Rb": {"Vzz_1e21_V_per_m2": -4.07, "asymmetry": 0.02, "isotope": "87Rb", "quadrupole_coupling_size_MHz": 13.1, "highest_NQR_line_MHz": 6.57}, "Fe": {"Vzz_1e21_V_per_m2": 0.75, "asymmetry": 0.05}, "Ir": {"Vzz_1e21_V_per_m2": 12.1, "asymmetry": 0.01, "Vzz_axis": "along c", "isotope": "191Ir", "quadrupole_coupling_size_MHz": 239, "highest_NQR_line_MHz": 119}, "As": {"Vzz_1e21_V_per_m2": 6.02, "asymmetry": 0.53, "isotope": "75As", "quadrupole_coupling_size_MHz": 45.3, "highest_NQR_line_MHz": 23.7}}}, "structure": {"cell": {"a": 3.983, "c": 14.154}, "sites": [["Rb", "2a", 0, 0, 0], ["Fe", "2c", 0, 0.5, 0.25], ["Ir", "2d", 0, 0.5, 0.75], ["As", "4e", 0, 0, 0.3473]], "relaxed_in": "r²SCAN", "starting_structure": "a calculated one from the Open Quantum Materials Database"}, "ground_state": {"method": "r²SCAN", "program": "dft", "energy_above_hull_meV_per_atom": 41, "magnetic_order": "antiferromagnetic"}, "notes_on_the_results": {"notes": ["By Löwdin's projections in the DFT code, Ir's d orbitals hold 8.11 electrons, and dxy + dx²−y² − (dxz + dyz)/2 − dz² is −0.13, with z along the axis of Vzz. These counts move charge from anions to cations, so they compare only between sites with like neighbours, and to about 0.03 electron. A positive imbalance makes Vzz more positive, but uneven p orbitals, which aren't counted, often outweigh it.", "The gradient at Ir is less sure than the known error says.", "At Rb, Fe and As, a coarser mesh of k-points may change the gradient by up to a quarter, or by 0.04 × 10²¹ V/m² where it is small."]}, "run_times": {"this_property": ["r²SCAN single point with electric field gradients (10 atoms, 1,728 k-points, spin-polarised): 1.9 min on 16 vCPUs (Intel Xeon).", "r²SCAN single point with electric field gradients on a coarser k-mesh as a check (10 atoms, 864 k-points, spin-polarised): 75 s on 16 vCPUs (Intel Xeon).", "r²SCAN single point (10 atoms, 420 k-points, spin-polarised): 40 s on 16 vCPUs (AMD EPYC).", "Together these used 60 vCPU-minutes."]}}